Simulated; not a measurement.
{"formula": "CsCuCdF6", "space_group": "Imma", "property": "orbital make-up of the electronic states", "method": {"name": "r²SCAN, with Löwdin's projections of the states", "program": "our DFT code", "known_error": "In our tests on 61 crystals, our DFT code and VASP agreed within 0.05 eV on a centre and 1 point on a share nine times in ten, but another choice of orbitals often changes a share by 10 to 60% of itself, and typically moves a centre by 0.1 eV, or by 0.3 for an early metal's d and 0.7 for a metal's p."}, "notes": ["Our DFT code projects the states on free atoms' orbitals, made orthogonal by Löwdin's method, and our own script averages over energy, so counts and shares are approximate.", "A shell's centre is the mean energy of the middle 80% of its filled states, over all its element's atoms, and its marks are the means around their 10% and 90% points. Its count includes its share of the bonds, so a formally empty shell has one too.", "What a shell has below the lowest energy that is counted, as in the 2s bands of N, O and F, is left out, so its count can be short.", "In our tests against measurement (in arXiv:1505.05245 and arXiv:2007.11150), r²SCAN put the d states of Zn and Cd 1.6 to 3.2 eV too high.", "Energies are from the valence-band top, and states are counted down to −12 eV, or −17 for Cs 5p and Cd 4d. A shell may have gaps between its marks, so its centre is a mean and needn't be a level. Weight in a distant band can pull a mark far out, and the centre too.", "The shares of the highest filled and the lowest empty state are means over any states that are degenerate with them. Those within 0.3 eV can differ, since a flatter band nearby can outweigh that state.", "The rest of the states lies in shells that aren't named, such as most elements' outer s, or in no orbital, as between the atoms. Most metals' empty p shells aren't projected on, so their neighbours' counts and shares take in part of that weight.", "The empty d shell of Cs isn't projected on, so the other atoms' shares take in part of that weight.", "These states are calculated without spin–orbit coupling, which would split Cs 5p.", "The remaining notes are on the crystal's structure and ground state.", "r²SCAN can choose the wrong magnetic order, or give one to a crystal that really has none."], "caution": "The crystal's structure or ground state is in some doubt; see the notes after the results.", "values": {"filled_shells": {"Cs 5p": {"electrons_per_atom": 6.0, "centre_eV": -4.99, "lower_mark_eV": -5.4, "upper_mark_eV": -4.1}, "Cu 3d": {"electrons_per_atom": 8.7, "centre_eV": -3.59, "lower_mark_eV": -5.9, "upper_mark_eV": -1.2}, "Cd 4d": {"electrons_per_atom": 9.9, "centre_eV": -5.05, "lower_mark_eV": -5.8, "upper_mark_eV": -2.6}, "F 2p": {"electrons_per_atom": 5.7, "centre_eV": -2.28, "lower_mark_eV": -5.1, "upper_mark_eV": -0.9}}, "shares_within_0.3_eV_of_the_valence_band_top_percent": {"F 2p": 72, "Cd 4d": 14, "Cu 3d": 12, "the rest": 2}, "shares_within_0.3_eV_of_the_conduction_band_bottom_percent": {"Cu 3d": 59, "F 2p": 37, "the rest": 3}, "shares_of_the_highest_filled_state_percent": {"F 2p": 73, "Cd 4d": 15, "Cu 3d": 12, "the rest": 1}, "shares_of_the_lowest_empty_state_percent": {"Cu 3d": 62, "F 2p": 34, "the rest": 4}}, "structure": {"cell": {"a": 7.484, "b": 7.66, "c": 10.278}, "sites": [["Cs", "4e", 0, 0.25, 0.6037], ["Cu", "4c", 0.25, 0.25, 0.25], ["Cd", "4a", 0, 0, 0], ["F", "4e", 0, 0.25, 0.2606], ["F", "4e", 0, 0.25, 0.9001], ["F", "16j", 0.2405, 0.0769, 0.1208]], "relaxed_in": "r²SCAN", "starting_structure": "a calculated one from the Alexandria database"}, "ground_state": {"method": "r²SCAN", "program": "our DFT code", "energy_above_hull_meV_per_atom": 0, "magnetic_order": "antiferromagnetic"}, "notes_on_the_results": {"notes": ["Cs 5p nowhere holds most of the states, so it has no band of its own.", "The remaining notes are on the crystal's structure and ground state.", "Without a U, the gap in r²SCAN of a compound with moments on an open d shell can be several times too narrow."]}, "run_times": {"this_property": ["Our DFT code, r²SCAN single point with density of states (18 atoms, 5×5×5 k-mesh, 11×11×11 k-mesh for the density of states, spin-polarised): 3.7 min on 16 vCPUs (Intel Xeon)."]}}